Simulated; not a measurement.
{"formula": "BaZrF6", "space_group": "P2_1/c", "property": "effective masses", "method": {"name": "r²SCAN without spin–orbit coupling or phonons, as the bare bands' conductivity masses, averaged over each edge's carriers at 300 K", "program": "The DFT code and BoltzTraP2 26.3.1"}, "notes": ["A carrier's mass is the harmonic mean over directions.", "The distance to the next band is the least at one k-point, among the states within 0.1 eV of the edge.", "A density-of-states mass gives the effective density of states at 300 K, and can lie under the conductivity mass where a band isn't parabolic.", "Coordinates of k are in the reciprocal axes of the conventional cell.", "The remaining notes are on the crystal's structure and ground state.", "The gap of a halide in r²SCAN is typically 25 to 35% too narrow, by our tests."], "caution": "Some of these results are doubtful; see the notes after them.", "structure": {"cell": {"a": 6.527, "b": 9.502, "c": 9.199, "beta": 127.25}, "sites": [["Ba", "4e", 0.0892, 0.181, 0.3618], ["Zr", "4e", 0.3802, 0.5362, 0.6355], ["F", "4e", 0.0485, 0.0316, 0.8855], ["F", "4e", 0.1803, 0.719, 0.5302], ["F", "4e", 0.228, 0.04, 0.6777], ["F", "4e", 0.3371, 0.1551, 0.2106], ["F", "4e", 0.426, 0.6041, 0.8595], ["F", "4e", 0.483, 0.6234, 0.4707]], "relaxed_in": "r²SCAN", "starting_structure": "a measured one from the Crystallography Open Database"}, "values": {"electron_mass_mₑ": 7.4, "electron_masses_by_direction_mₑ": {"along b": 4.2, "at 16° from c": 8.4, "at 16° from the normal to the bc plane": 22}, "electron_density_of_states_mass_mₑ": 6.6, "effective_density_of_conduction_states_at_300_K_per_cm3": 4.2e+20, "conduction_bottom_at": "zone-boundary point k = (0.5, 0, 0)", "distance_to_the_next_conduction_band_eV": 0.0, "hole_mass_mₑ": 11, "hole_masses_by_direction_mₑ": {"along b": 7.7, "at 12° from the normal to the bc plane": 9.4, "at 12° from c": 22}, "hole_density_of_states_mass_mₑ": 11, "effective_density_of_valence_states_at_300_K_per_cm3": 8.6e+20, "valence_top_at": "Γ", "distance_to_the_next_valence_band_eV": 0.0}, "ground_state": {"method": "r²SCAN", "program": "dft", "energy_above_hull_meV_per_atom": 0, "magnetic_order": "none"}, "notes_on_the_results": {"on_the_method": {"known_error": "We have no test on bands as narrow as its electrons' and holes', whose masses depend strongly on the functional, and whose real carriers often hop as small polarons."}}, "run_times": {"this_property": ["r²SCAN single point with band energies, 5 runs (32 atoms, 24 k-points): from 11 s (bands at 34 k-points) to 56 s (bands at 320 k-points) on 16 vCPUs (AMD EPYC), summing to 2.6 min.", "r²SCAN single point with band energies (32 atoms, 24 k-points, bands at 1 k-point): 22 s on 4 vCPUs (AMD EPYC).", "BoltzTraP2, band interpolation and Boltzmann transport (32 atoms, 22 bands, 311 irreducible k-points): 8 s on 4 vCPUs (AMD EPYC).", "Together these used 44 vCPU-minutes."]}}